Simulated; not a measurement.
{"formula": "TmBi2O4I", "space_group": "P4/mmm", "property": "Seebeck coefficient against doping and temperature", "of": {"carriers": "electrons"}, "method": {"name": "Boltzmann equation at a constant relaxation time, on r²SCAN's bands with spin–orbit coupling", "program": "VASP 6.6.1 and BoltzTraP2 26.3.1", "known_error": "In our only tests with gaps over 1 eV in r²SCAN, on three oxides and TiCoSb, whose gaps reach 2.2 eV, it fell short of all 14 measured coefficients, typically by a third."}, "notes": ["The bands are VASP's, with its own PAW files, since our DFT code can't give spin–orbit coupling with the PAW files that we made to hold 4f in the core. So their gap without the coupling can differ from the ground state's.", "BoltzTraP2 interpolated the bands from 257 k-points that symmetry leaves distinct, and misses further points near the edges by about 1 meV.", "Each mass is that of one parabolic band with as many electrons and the same conductivity or Seebeck coefficient.", "The values without an axis are for grains of all orientations side by side.", "While one sign of carrier conducts, the coefficient depends on how the relaxation time changes with energy, and not on its length. The second set of values has scattering in proportion to the density of states, which in doped crystals missed measurements by more, nearly always falling short, and sometimes had the wrong sign.", "The highest power factor is sought among the dopings of 10¹⁷ to 10²¹ per cm³ that give the coefficient the carriers' own sign, and leave the Fermi level within 0.5 eV of the gap.", "Doping only moves the Fermi level in the static crystal's bands, which is crude at 10²¹ per cm³. Phonon drag and polarons are left out, and whether the crystal can be so doped or so heated isn't calculated.", "The remaining notes are on the crystal's structure and ground state.", "Tm is calculated as trivalent, with its 4f electrons held in the core, so their moment and levels are left out. Its PAW file is pslibrary's, regenerated with an added f projector that was set by agreement with VASP.", "Tm's empty 4f level may really lie below the conduction band, and narrow the gap.", "The gap in r²SCAN is typically 20 to 30% too narrow, by our tests.", "With spin–orbit coupling a gap in r²SCAN is usually too narrow, so it needn't be nearer the real one than the gap without.", "The ground state's values with spin–orbit coupling are our DFT code's without it, plus the changes that VASP finds in r²SCAN, since our DFT code can't add it with our PAW files that hold 4f electrons in the core."], "caution": "Some of these results are doubtful; see the notes after them.", "structure": {"cell": {"a": 3.879, "c": 9.663}, "sites": [["Tm", "1a", 0, 0, 0], ["Bi", "2h", 0.5, 0.5, 0.2527], ["O", "4i", 0, 0.5, 0.1383], ["I", "1b", 0, 0, 0.5]], "relaxed_in": "r²SCAN", "starting_structure": "a measured one from the Crystallography Open Database"}, "values": {"net_doping_per_cm3": [1e+18, 1e+19, 1e+20, 1e+21], "seebeck_coefficient_microvolt_per_K": {"300 K": [-328, -148, -41, null], "600 K": [-420, -228, -79, null], "900 K": [-474, -280, -111, null]}, "seebeck_coefficient_with_scattering_by_density_of_states_microvolt_per_K": {"300 K": [-276, -106, -14, null], "600 K": [-364, -175, -32, null], "900 K": [-414, -220, -53, null]}, "seebeck_coefficient_by_axis_microvolt_per_K": {"a": {"300 K": [-328, -148, -41, null], "600 K": [-420, -229, -80, null], "900 K": [-476, -281, -114, null]}, "c": {"300 K": [-328, -148, -39, null], "600 K": [-419, -227, -71, null], "900 K": [-468, -273, -95, null]}}, "conductivity_over_relaxation_time_1e18_per_ohm_m_s": {"300 K": [0.1, 1.0, 8.1, null], "600 K": [0.096, 0.94, 7.7, null], "900 K": [0.086, 0.85, 7.0, null]}, "conductivity_over_relaxation_time_by_axis_1e18_per_ohm_m_s": {"a": {"300 K": [0.13, 1.2, 10, null], "600 K": [0.12, 1.2, 9.6, null], "900 K": [0.11, 1.1, 8.8, null]}, "c": {"300 K": [0.055, 0.53, 4.3, null], "600 K": [0.05, 0.49, 4.0, null], "900 K": [0.045, 0.44, 3.5, null]}}, "fermi_level_above_the_conduction_band_bottom_eV": {"300 K": [-0.03, 0.05, 0.25, null], "600 K": [-0.12, 0.01, 0.23, null], "900 K": [-0.24, -0.05, 0.21, null]}, "conductivity_mass_in_electron_masses": {"300 K": [0.27, 0.28, 0.35, null], "600 K": [0.29, 0.3, 0.37, null], "900 K": [0.33, 0.33, 0.4, null]}, "seebeck_mass_in_electron_masses": {"300 K": [0.27, 0.28, 0.29, null], "600 K": [0.28, 0.28, 0.29, null], "900 K": [0.29, 0.29, 0.29, null]}, "highest_power_factor_over_relaxation_time_1e10_W_per_m_K2_s": {"300 K": 2.2, "600 K": 5.8, "900 K": 9.5}, "doping_at_that_power_factor_per_cm3": {"300 K": 1e+19, "600 K": 3e+19, "900 K": 5e+19}, "seebeck_coefficient_at_that_power_factor_microvolt_per_K": {"300 K": -135, "600 K": -144, "900 K": -153}}, "ground_state": {"method": "r²SCAN", "program": "our DFT code", "energy_above_hull_meV_per_atom": 0, "magnetic_order_without_4f_moments": "none"}, "notes_on_the_results": {"notes": ["The bands have a gap of 1.43 eV, against a gap of 1.79 eV without spin–orbit coupling. The 4f electrons of Tm are held in the core. That leaves out their moments, which would scatter the carriers, and their levels, which may lie in the gap and trap them.", "Within 0.3 eV of their bottom, the conduction bands have minima at Γ (one valley).", "The undoped values hang on the gap, and the coefficient above all on the assumption that electrons and holes have the same relaxation time. At 900 K they hold only for a perfect crystal, since a real one's defects can outnumber so few carriers. At 900 K the coefficient can be tens of μV/K off, since the sums count no state over 18 kT from the Fermi level. At 300 and 600 K the gap is too wide for the sums to give them.", "A null Seebeck coefficient at one doping is where the Fermi level would lie over 0.5 eV beyond the gap, which wasn't calculated.", "The remaining notes are on the crystal's structure and ground state.", "The ground state's band edges weren't searched for again with spin–orbit coupling, so its gap with that may be too wide."]}, "run_times": {"this_property": ["VASP, r²SCAN single point, 2 runs (8 atoms): 37 s (32 k-points, light settings) and 1.8 min (128 k-points) on 4 vCPUs.", "VASP, r²SCAN single point with band energies (8 atoms, 72 k-points, bands at 77 k-points): 3.3 min on 4 vCPUs (AMD EPYC).", "VASP, r²SCAN+SOC single point with band energies, 3 runs (8 atoms, 72 k-points): from 7.9 min (bands at 40 k-points) to 16 min (bands at 146 k-points) on 16 vCPUs (AMD EPYC), summing to 37 min.", "BoltzTraP2, band interpolation and Boltzmann transport (8 atoms, 5 bands, 257 irreducible k-points): 5 s on 4 vCPUs (Intel Xeon).", "BoltzTraP2, band interpolation and search for valleys (8 atoms, 5 bands, 257 irreducible k-points): 2 s on 4 vCPUs (Intel Xeon).", "Together these used 10 vCPU-hours."]}}